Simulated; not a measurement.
{"formula": "Ca5Si3F", "space_group": "I4/mcm", "property": "orbital make-up of the electronic states", "method": {"name": "r²SCAN, with Löwdin's projections of the states", "program": "our DFT code", "known_error": "In our tests on 61 crystals, our DFT code and VASP agreed within 0.05 eV on a centre and 1 point on a share nine times in ten, but another choice of orbitals often changes a share by 10 to 60% of itself, and typically moves a centre by 0.1 eV, or by 0.3 for an early metal's d and 0.7 for a metal's p."}, "notes": ["Our DFT code projects the states on free atoms' orbitals, made orthogonal by Löwdin's method, and our own script averages over energy, so counts and shares are approximate.", "A shell's centre is the mean energy of the middle 80% of its filled states, over all its element's atoms, and its marks are the means around their 10% and 90% points. Its count includes its share of the bonds, so a formally empty shell has one too.", "What a shell has below the lowest energy that is counted, as in the 2s bands of N, O and F, is left out, so its count can be short.", "Energies are from the Fermi level, and states are counted down to −12 eV. A shell may have gaps between its marks, so its centre is a mean and needn't be a level. Weight in a distant band can pull a mark far out, and the centre too.", "Densities of states are of both spins, and are converged to about 5%, except beside narrow peaks and in dips. Those at the Fermi level are averaged over about 0.1 eV, so beside a steep edge they take in its tail.", "The rest of the states lies in shells that aren't named, such as most elements' outer s, or in no orbital, as between the atoms. Most metals' empty p shells aren't projected on, so their neighbours' counts and shares take in part of that weight.", "The empty d shell of Ca is projected on for the shares, and not for the counts.", "The d shell of Ca is wide enough to take in part of the neighbours' states, so its weight at the Fermi level can be too high."], "caution": "The crystal's structure or ground state is in some doubt; see the notes after the results.", "structure": {"cell": {"a": 7.638, "c": 14.628}, "sites": [["Ca", "4c", 0, 0, 0], ["Ca", "16l", 0.1664, 0.6664, 0.1501], ["Si", "4a", 0, 0, 0.25], ["Si", "8h", 0.3893, 0.8893, 0], ["F", "4b", 0, 0.5, 0.25]], "relaxed_in": "r²SCAN", "starting_structure": "a calculated one from the Alexandria database"}, "values": {"filled_shells": {"Si 3p": {"electrons_per_atom": 4.1, "centre_eV": -1.42, "lower_mark_eV": -3.3, "upper_mark_eV": -0.3}, "F 2p": {"electrons_per_atom": 5.8, "centre_eV": -7.32, "lower_mark_eV": -7.4, "upper_mark_eV": -7.1}}, "states_at_the_fermi_level_per_eV_per_atom": 0.34, "mean_states_per_eV_per_atom_in_ranges_from_the_fermi_level": {"−1.5 to 0 eV": 0.69, "−0.3 to 0 eV": 0.53, "0 to 0.3 eV": 0.37, "0 to 1.5 eV": 0.15}, "shares_at_the_fermi_level_percent": {"Si 3p": 59, "Ca 3d": 37, "the rest": 4}, "states_at_the_fermi_level_per_eV_per_atom_of_its_element": {"Ca 3d": 0.23, "Si 3p": 0.61, "F 2p": 0.006}}, "ground_state": {"method": "r²SCAN", "program": "our DFT code", "energy_above_hull_meV_per_atom": 6, "magnetic_order": "ferromagnetic"}, "notes_on_the_results": {"notes": ["Within 1.5 eV of the Fermi level the density of states, per eV and atom and averaged over about 0.1 eV, is highest (0.99) at −0.80 eV. It stays above half of that from −1.53 to −0.58 eV, which reaches beyond those 1.5 eV. Unaveraged, it is under 0.002, as in a gap or a very light band, from about +0.33 to +1.18 eV.", "The remaining notes are on the crystal's structure and ground state.", "DFT often gives a metal weak moments that the real one lacks, so this one's may not be real."]}, "run_times": {"this_property": ["Our DFT code, r²SCAN single point with density of states, 2 runs (18 atoms, 6×6×6 k-mesh, 10×10×10 k-mesh for the density of states, spin-polarised): 71 to 73 s each on 16 vCPUs (AMD EPYC).", "Of these, the runs added for the analysis of the shells (methods run: r²SCAN) used 19 vCPU-minutes.", "Of these, the runs added for the analysis of the Fermi level (methods run: r²SCAN) used 19 vCPU-minutes.", "A calculation may also rest on runs that weren't added for it."]}}